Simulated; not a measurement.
{"formula": "Ca4Ag3", "space_group": "R-3m", "property": "Bader charges", "method": {"name": "r²SCAN, with Bader's analysis of the density", "program": "our DFT code", "known_error": "In our tests on over 100 crystals, our DFT code's and VASP's mean charges of an element differed by 0.01 e in the median, and by about 0.3 e at most, in perchlorates, where our DFT code's match a calculation with all the electrons."}, "notes": ["Sites are numbered by element in the order of the structure's list, and are given only where an element's atoms differ by 0.05 e or more.", "A Bader charge is not an oxidation state: in a salt it's usually smaller, and in an alloy it also counts how the atoms share the space.", "Our own script averages the atoms' charges, and gives any maximum of the density on a bond between two like atoms of a non-metal or metalloid to those atoms.", "Electrons between the atoms, as in an electride, count as an atom's unless the density has a maximum there."], "values": {"mean_charges_e": {"Ca": 1.29, "Ag": -1.72}, "charges_of_unlike_sites_e": {"Ag1": -1.38, "Ag2": -1.88}, "mean_basin_volumes_Å3": {"Ca": 17.3, "Ag": 43.1}}, "structure": {"cell": {"a": 5.202, "c": 25.407}, "sites": [["Ca", "6c", 0, 0, 0.1254], ["Ca", "6c", 0, 0, 0.3757], ["Ag", "3a", 0, 0, 0], ["Ag", "6c", 0, 0, 0.2518]], "relaxed_in": "r²SCAN", "starting_structure": "a calculated one from the Alexandria database"}, "ground_state": {"method": "r²SCAN", "program": "our DFT code", "energy_above_hull_meV_per_atom": 64, "magnetic_order": "none"}, "run_times": {"this_property": ["Our DFT code, r²SCAN single point with Bader charges (7 atoms, 500 k-points): 16 s on 4 vCPUs (AMD EPYC)."]}}